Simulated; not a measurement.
{"formula": "NiPd6Cu2", "space_group": "Fmmm", "property": "magnetic ground state among collinear orders", "method": {"name": "r²SCAN", "program": "dft", "known_error": "On metals of V to Ni other than oxides and halides in our tests, it told rightly whether a magnet has a net moment or is an antiferromagnet in 82 of 96, made strong magnets' net moments 14% too large on average, and gave moments to 13 of 22 that have no magnetic order. Its competing phases and elements may have used any of our builds. Put on one zero, their energies agreed within 0.13 meV per atom in nine of ten, but about one magnetic run in fifty ended in another state."}, "notes": ["The moments are spins alone, and a site's is that within a sphere whose radius is about 0.4 of its atom's shortest bond.", "A label such as Pd1 counts that element's sites, in the structure's order.", "Moments that are too large can reverse the polarisation's sign, as they do in iron.", "In our tests r²SCAN made most magnetic metals' net moments too large, a few by over half. A weak moment can be several times too large, and even a large one may not be real."], "caution": "Some of these results are doubtful; see the notes after them.", "structure": {"cell": {"a": 3.898, "b": 10.944, "c": 11.647}, "sites": [["Ni", "4a", 0, 0, 0], ["Pd", "8h", 0, 0.3429, 0], ["Pd", "16m", 0, 0.1583, 0.1658], ["Cu", "8i", 0, 0, 0.3318]], "relaxed_in": "r²SCAN", "starting_structure": "a calculated one from the Alexandria database"}, "values": {"magnetic_order": "ferromagnetic", "kind_of_order_is_decided_in_this_method": false, "net_moment_μB_per_formula_unit": 2.07, "magnetisation_T": 0.19, "site_moments_μB": {"Ni": 1.22, "Pd1": 0.16, "Pd2": 0.14}, "spin_polarisation_at_fermi_level_percent": -30, "list_of_orders_from_another_structure_or_filling": [{"order": "spins opposed in all of the Ni–Ni pairs at 3.89 Å, half at 5.80 Å and half at 6.14 Å", "energy_meV_per_magnetic_atom": -14.3}, {"order": "parallel spins", "energy_meV_per_magnetic_atom": 0}, {"order": "spins opposed in none of the Ni–Ni pairs at 3.89 Å, all at 5.80 Å and none at 6.14 Å", "energy_meV_per_magnetic_atom": 7.2}, {"order": "spins opposed in none of the Ni–Ni pairs at 3.89 Å, none at 5.80 Å and all at 6.14 Å", "energy_meV_per_magnetic_atom": 12.2}]}, "ground_state": {"method": "r²SCAN", "program": "dft", "energy_above_hull_meV_per_atom": 2}, "notes_on_the_results": {"notes": ["Opposed spins lay about as low or lower in the rougher runs, and that order may not have been relaxed in the structure by which parallel spins then gained, so the kind of order isn't decided.", "By their coarse meshes of k-points, the list's energies can be several meV off.", "The runs in the list of orders had another structure, spin state or filling of the orbitals than the ground state, so their energies don't measure the coupling of its spins.", "The polarisation is averaged over about 0.1 eV, and is negative since it favours the minority spin.", "This is the lowest state found from six collinear starts. The list's distances and energies, per Ni, are from rougher runs with fewer k-points, on the structure to which parallel spins first relaxed. With the two compared states relaxed and with the full k-points, the best other state lies 35 meV per Ni higher. The list leaves out further states, from +26 up.", "Parallel spins gain 51 meV per Ni by a distortion that changes the crystal's symmetry, to which an opposed order led.", "A distortion to a lower symmetry shifts atoms by up to 0.01 Å, which is averaged out in the structure that is given.", "Another order, which lay 7.2 meV per Ni above parallel spins in the rougher runs, has no final run on this state's structure. So their lead may be smaller."]}}